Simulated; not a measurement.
{"formula": "NaAg2SbS4", "space_group": "I-42m", "property": "electric field gradients and quadrupole couplings", "method": {"name": "r²SCAN+rVV10", "program": "dft", "known_error": "In our tests on 74 crystals, 83 quadrupole couplings of various elements lay typically 10% from the measured ones, and within 25% four times in five, though small ones can be far off."}, "notes": ["The gradients are for atoms at rest. Vzz is the tensor's principal value of largest size. A coupling is the size of eQVzz/h, for the isotope's tabulated quadrupole moment Q (Stone, IAEA, INDC(NDS)-0833, 2021).", "Spin–orbit coupling is left out, which can move the gradients at and beside Sb. In our tests it moved some heavy elements' by next to nothing, and Bi's in Bi₂Se₃ by over half.", "The remaining notes are on the crystal's structure and ground state.", "r²SCAN+rVV10 puts Cu's and Ag's filled d levels too high, so such a compound's gap is typically 0.6 to 1.1 eV too narrow, and can close."], "structure": {"cell": {"a": 6.232, "c": 10.216}, "sites": [["Na", "2a", 0, 0, 0], ["Ag", "4d", 0, 0.5, 0.25], ["Sb", "2b", 0, 0, 0.5], ["S", "8i", 0.2209, 0.2209, 0.3701]], "relaxed_in": "r²SCAN+rVV10", "starting_structure": "a calculated one from the Alexandria database"}, "values": {"sites": {"Na": {"Vzz_1e21_V_per_m2": 1.04, "asymmetry": 0.0, "isotope": "23Na", "quadrupole_coupling_size_MHz": 2.62, "highest_NQR_line_MHz": 1.31}, "Ag": {"Vzz_1e21_V_per_m2": 2.7, "asymmetry": 0.0}, "Sb": {"Vzz_1e21_V_per_m2": 1.98, "asymmetry": 0.0, "Vzz_axis": "along c", "isotope": "121Sb", "quadrupole_coupling_size_MHz": 26.0, "highest_NQR_line_MHz": 7.8}, "S": {"Vzz_1e21_V_per_m2": 17.7, "asymmetry": 0.38, "isotope": "33S", "quadrupole_coupling_size_MHz": 29.7, "highest_NQR_line_MHz": 15.2}}}, "ground_state": {"method": "r²SCAN+rVV10", "program": "dft", "energy_above_hull_meV_per_atom": 46, "magnetic_order": "none"}, "notes_on_the_results": {"notes": ["By Löwdin's projections, Sb's p orbital along the axis of Vzz holds 0.81 electrons, and the two across it 0.82 each on average. These counts move charge from anions to cations, so they compare only between sites with like neighbours, and to about 0.03 electron. In our tests an imbalance of under 0.2 electron followed the gradient poorly."]}, "run_times": {"this_property": ["r²SCAN+rVV10 single point with electric field gradients (8 atoms, 200 k-points): 26 s on 4 vCPUs (Intel Xeon).", "r²SCAN+rVV10 single point (8 atoms, 200 k-points): 35 s on 4 vCPUs (Intel Xeon).", "Together these used 4.1 vCPU-minutes."]}}